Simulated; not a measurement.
{"formula": "Mn5GaSe8", "space_group": "F-43m", "property": "electric field gradients and quadrupole couplings", "method": {"name": "r²SCAN", "program": "dft", "known_error": "In our tests on 74 crystals, none a known magnet or with a U, 83 quadrupole couplings lay typically 10% from the measured ones, but small ones can be far off, and in four salts with nearly degenerate d orbitals Fe's Mössbauer splittings were mostly 1.6 to 3 times too large."}, "notes": ["The gradients are for atoms at rest. Vzz is the tensor's principal value of largest size. A coupling is the size of eQVzz/h, for the isotope's tabulated quadrupole moment Q (Stone, IAEA, INDC(NDS)-0833, 2021). A site's number counts its element's sites in the structure's order.", "The gradients are those of the magnetic state, whose order, uneven filling of the orbitals or slight distortion can give a site a gradient or an asymmetry that the structure's symmetry forbids. Where it makes a site's atoms differ, the largest is given. An NQR line leaves out the hyperfine field of that order, which would split it.", "The remaining notes are on the crystal's structure and ground state.", "Without a U, r²SCAN can turn an insulating sulfide or selenide with moments into a metal, as r²SCAN did GaV₄S₈ in our tests, though most such metals had no gap in HSE06 either.", "r²SCAN can give a metal moments that are too large, or that the real one lacks, and can choose the wrong order.", "r²SCAN's large moments on Mn made several metals' volumes over 5% too large in our tests."], "caution": "Some of these results are doubtful; see the notes after them.", "values": {"sites": {"Mn1": {"Vzz_1e21_V_per_m2": 0.0}, "Mn2": {"Vzz_1e21_V_per_m2": 0.17, "asymmetry": 0.0, "Vzz_axis": "along ⟨111⟩", "isotope": "55Mn", "quadrupole_coupling_size_MHz": 1.36, "highest_NQR_line_MHz": 0.407}, "Ga": {"Vzz_1e21_V_per_m2": 0.0}, "Se1": {"Vzz_1e21_V_per_m2": 15.3, "asymmetry": 0.0}, "Se2": {"Vzz_1e21_V_per_m2": -5.21, "asymmetry": 0.0}}}, "structure": {"cell": {"a": 10.746}, "sites": [["Mn", "4a", 0, 0, 0], ["Mn", "16e", 0.6279, 0.6279, 0.6279], ["Ga", "4c", 0.25, 0.25, 0.25], ["Se", "16e", 0.3824, 0.3824, 0.3824], ["Se", "16e", 0.8667, 0.8667, 0.8667]], "relaxed_in": "r²SCAN", "starting_structure": "a calculated one from the Alexandria database"}, "ground_state": {"method": "r²SCAN", "program": "dft", "energy_above_hull_meV_per_atom": 32, "magnetic_order": "ferrimagnetic"}, "notes_on_the_results": {"notes": ["At Mn2, a coarser mesh of k-points changes the gradient by 22%.", "By Löwdin's projections, Mn2's d orbitals hold 5.35 electrons, and dxy + dx²−y² − (dxz + dyz)/2 − dz² is 0.00, with z along the axis of Vzz. These counts move charge from anions to cations, so they compare only between sites with like neighbours, and to about 0.03 electron. A positive imbalance makes Vzz more positive, but uneven p orbitals, which aren't counted, often outweigh it.", "At Se1 and Se2, a coarser mesh of k-points may change the gradient by up to a quarter, or by 0.04 × 10²¹ V/m² where it is small.", "The remaining notes are on the crystal's structure and ground state.", "The Mn ions lie on a symmetry axis and, by a rough count from the net moment, may have their d level partly filled, and no run started from a Jahn–Teller distortion that alternates from ion to ion. So r²SCAN could have missed a gap that needs such a distortion, or an order of the orbitals or charges."]}, "run_times": {"this_property": ["r²SCAN single point with electric field gradients, 2 runs (14 atoms, spin-polarised): 33 s (7×7×7 k-mesh) and 81 s (9×9×9 k-mesh) on 16 vCPUs.", "r²SCAN single point (14 atoms, 7×7×7 k-mesh, spin-polarised): 43 s on 16 vCPUs (AMD EPYC).", "Together these used 42 vCPU-minutes."]}}